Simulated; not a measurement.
{"title": "HF breaking the Si–O back bond of (*O)₃Si(CH₃), on α-cristobalite SiO₂(101) with 4.9 single silanols per nm²", "sort": "cleavage of a back bond", "process": "chemical etching, by neutral molecules or atoms in a vacuum, with no ions, light or solvent", "equation": "(*O)₃Si(CH₃) + HF(g) → (*O)₂SiF(CH₃) + *OH", "notation": "A star marks an atom that is bound to the rest of the solid, a dot a dangling bond, and (g) one molecule or atom in the gas.", "surface": "α-cristobalite SiO₂(101) with 4.9 single silanols per nm². On the reacting Si atom, CH₃ took the place of OH.", "molecules": ["HF, hydrogen fluoride"], "series": [{"series": "A molecule breaks one of a surface atom's bonds (the proton's relay: none; the surface: α-cristobalite SiO₂(101) with 4.9 single silanols per nm²; the site: 1; the bond: to *O (a back bond); the atom's end groups: (CH₃); the atom's bonds to the solid: 3)", "what_changes": "the etchant", "here": "HF"}, {"series": "A molecule breaks one of a surface atom's bonds (the etchant: HF; the surface: α-cristobalite SiO₂(101) with 4.9 single silanols per nm²; the site: 1; the bond: to *O (a back bond); the atom's end groups: (CH₃); the atom's bonds to the solid: 3)", "what_changes": "the proton's relay", "here": "none"}, {"series": "A molecule breaks one of a surface atom's bonds (the etchant: HF; the proton's relay: none; the surface: α-cristobalite SiO₂(101) with 4.9 single silanols per nm²; the site: 1; the bond: to *O (a back bond); the atom's bonds to the solid: 3)", "what_changes": "the atom's end groups", "here": "(CH₃)"}, {"series": "A molecule breaks one of a surface atom's bonds (the etchant: HF; the proton's relay: none; the atom's end groups: (CH₃); the atom's bonds to the solid: 3; the kind of bond: one to the solid)", "what_changes": "the surface and its site", "here": "α-cristobalite SiO₂(101) with 4.9 single silanols per nm²; site 1; (*O)₃Si(CH₃); bond to *O (a back bond)"}], "method": {"slab": "The slab was cut from the bulk crystal, with two sheets of tetrahedra. Its lowest layers are held at the bulk's places, and their cut bonds are capped with H. Its top was annealed with the learned potential PET-MAD-S 1.6, and r²SCAN+rVV10 then chose among several forms. For this record DFT relaxed all but the 40 held atoms of the slab's 114 (Si₃₂CH₁₈O₆₃), in a periodic cell of 12.86 by 12.86 Å at 99° (1.63 nm²) that is 22.5 Å high. The cell's sides and the held atoms' places were set beforehand, with our DFT code, another plane-wave PAW code.", "dft": "Plane-wave PAW DFT in VASP 6.6.1, with a cutoff of 500 eV, the Γ point alone, Gaussian smearing of 0.01 eV and a dipole correction. Each gas is one molecule in a box, at the same cutoff. The PAW datasets are VASP's C_GW_new, F_GW_new, H_GW, O_GW_new and Si, whose projectors are applied in real space on slabs. Structures were converged on r²SCAN+rVV10's own forces, to 0.03 eV/Å unless a doubt says otherwise, by our optimiser, in which a learned potential only chooses the next point. Each energy is then a single point from a fresh start, with its total moment held at a whole number. Where a closed shell on a slab had orbitals that polarise easily, or a narrow gap, a start with opposed moments was tried too, and a triplet if that won, if the gap was narrow or, in r²SCAN+rVV10, if one atom had filled and empty levels close together. A molecule with a small gap was tried at other total moments. Other methods began from r²SCAN+rVV10's moments, and on a slab kept an open shell's total. The lowest state is given, and that search can miss a lower one. The values in HSE06-D3(BJ), rev-vdW-DF2 and RPBE are such single points on r²SCAN+rVV10's structures, and not those methods' own minima or saddles. RPBE has no dispersion term, so can put a state that dispersion binds, as it does a large adsorbed molecule, far too high. Short launches in RPBE start each run, seed its spins, and print the charges of r²SCAN+rVV10's orbitals, which they then hold still. Their energies and forces, of which VASP can warn, aren't used. HSE06's exact exchange is on VASP's coarser grid (PRECFOCK = Fast), which by an estimate puts about 1% of such cases off by 0.02 to 0.05 eV, or over 10% of a small value.", "search": "Paths were searched with the potential PET-MAD (PET-MAD-S 1.6, learned from r²SCAN without spin), with D3(BJ) added. From 3 choices of reacting atoms it relaxed 179 poses with the bonds half made, tried to climb from 26 of them to saddles, and drove the bonds from 16 other starts, and found 17 paths, repeats included. 3 of the lowest paths were then tried in DFT. The record gives one that runs downhill from the gas if there is one, and otherwise the lowest, preferring those without side reactions. Each saddle has a negative curvature in DFT, and was followed down on both sides. A lower path, or another reaction altogether, may exist. Any barrier between the gas and the path's start wasn't searched for in DFT. Beside those counts, a second search from 37 new starts, with another learned potential, offered DFT one further path. The lowest product was also sought by a second search, from new starts.", "clusters": "A value “on a cluster” is the slab's in HSE06-D3(BJ), plus the named method's less HSE06-D3(BJ)'s on CH9FO3Si2, which is cut from each structure around the reacting atoms, with H on its 5 cut bonds. A gas is its own cluster. Those runs are PySCF's, all-electron and scalar-relativistic (X2C), with density fitting and no counterpoise correction. The functionals are in x2c-TZVPPall with added diffuse functions, and the VV10 and rVV10 terms are evaluated on densities that were converged without them. CCSD(T) is on restricted Hartree–Fock orbitals in x2c-TZVPPall, with a frozen core, and without the empty natural orbitals that MP2 and HSE06 hardly fill. MP2 adds those orbitals and the step to x2c-QZVPPall with diffuse functions, without extrapolating. Whatever the cluster leaves out, such as most of a molecule's binding by dispersion, stays the hybrid's. As a test of the cut, the change from r²SCAN+rVV10 to HSE06-D3(BJ) in the barrier differs by 0.04 eV between cluster and slab, or 3% of that value. In six steps of deposition, ωB97M-V's values on a cluster lay a mean 0.07 eV (6%) from its values on the whole slab in our DFT code, mostly binding more, and 0.19 eV (25%) for one adsorption.", "zero_point_terms": "They are harmonic, from the vibrations of 11 atoms at and around the reacting bonds, with all the others held. DFT's are from central differences of 0.03 Å, which soften the turning of an X–H, so that a free H₂'s or HF's reads up to about 200i cm⁻¹. "}, "known_errors": ["Where 17 saddles from the same search were set against experiments, mostly for small molecules on silicon and metals, r²SCAN+rVV10's energy from the gas was off by 0.38 eV on average (70% of their mean size), and too low in 16. Against seven measured activation energies of eliminations from silanes, halodisilanes and germanes in the gas, r²SCAN+rVV10 with zero-point terms was off by 0.18 eV on average (8%), and missed our mark on the changes between like reactions (0.28 eV off, or about 100% of their mean size). On those molecules ωB97M-V (7%) and CCSD(T) (5%) met our marks. The highest step of one atom's removal didn't predict the measured activation energies of eight whole etches of Si and SiO₂, and missed our mark. Three of those, all by halogens or their atoms, had a stage for which no path to a stable product was found, and the other five were off by 0.8 eV on average (about 80%). These checks, and any counts of repeated searches, are from calculations in our DFT code, another code. The quickest 26 of 28 steps that were searched afresh in both codes had the same sort of outcome, though in one a search found only a part of the path. Their r²SCAN+rVV10 barriers and other energies differed by a mean 0.018 eV (under 2%), and by at most 0.05 eV but for two reaction energies (0.13 and 0.28 eV), whose searches probably found different products. The other 2 weren't compared.", "In a random 44 steps with a whole barrier, a harder search from another seed moved that by a mean 0.04 eV (3%), and lowered no highest saddle by over 0.05 eV, but in two it found only a barrier 0.3 or 0.5 eV (5 or 48%) higher. Of eight with a partial or stray path, it lowered one by 1.05 eV (75% of those barriers' mean). Of 11 with no barrier, it gave a saddle in one. ", "Energies are electronic ones, extrapolated to no smearing, with no zero-point, thermal or entropy terms and no spin–orbit coupling. They hold for this slab and coverage, and the slab's size wasn't varied for this case."], "reacting_bonds": {"mechanism_searched": "The reacting Si atom gains F, and the O atom from which it parts gains H.", "site_and_mechanism": "directly", "bonds_to_form": ["Si81–F115", "O85–H116"], "bonds_to_break": ["F115–H116", "Si81–O85"]}, "outcome": "One saddle was found on the path.", "values": [{"quantity": "barrier", "definition": "The energy of the saddle less that of the adsorbed complex. The path itself starts 0.16 eV above the latter, and no barrier between those two was calculated.", "eV": {"r²SCAN+rVV10": 1.57, "CCSD(T) on a cluster": 1.73, "HSE06-D3(BJ)": 1.64, "rev-vdW-DF2": 1.5, "RPBE": 1.66, "ωB97M-V on a cluster": 1.62}, "agreement": "The slab's 3 methods with dispersion span 0.14 eV, or 9% of r²SCAN+rVV10's value.", "zero_point_term_to_add_eV": {"r²SCAN+rVV10": -0.04}}, {"quantity": "saddle's energy from the gas", "definition": "The energy of the saddle less that of the reactants apart. It's negative where the saddle lies below the gas's level.", "eV": {"r²SCAN+rVV10": 0.93, "CCSD(T) on a cluster": 1.16, "HSE06-D3(BJ)": 1.05, "rev-vdW-DF2": 0.92, "RPBE": 1.34, "ωB97M-V on a cluster": 1.03}, "agreement": "The slab's 3 methods with dispersion agree on the sign, and span 0.13 eV, or 14% of r²SCAN+rVV10's value. RPBE, without dispersion, has the same sign as r²SCAN+rVV10.", "zero_point_term_to_add_eV": {"r²SCAN+rVV10": 0.04}}, {"quantity": "reverse barrier", "definition": "The energy of the saddle less that of the path's end.", "eV": {"r²SCAN+rVV10": 0.5, "CCSD(T) on a cluster": 0.55, "HSE06-D3(BJ)": 0.48, "rev-vdW-DF2": 0.34, "RPBE": 0.14, "ωB97M-V on a cluster": 0.46}, "agreement": "The slab's 3 methods with dispersion span 0.16 eV, or 32% of r²SCAN+rVV10's value.", "zero_point_term_to_add_eV": {"r²SCAN+rVV10": -0.09}}, {"quantity": "adsorption energy", "definition": "The energy of the adsorbed complex less that of the reactants apart. It's negative where the gas binds, before it reacts. Only places near the reacting sites were searched.", "eV": {"r²SCAN+rVV10": -0.64, "CCSD(T) on a cluster": -0.57, "HSE06-D3(BJ)": -0.59, "rev-vdW-DF2": -0.58, "RPBE": -0.32, "ωB97M-V on a cluster": -0.59}, "agreement": "The slab's 3 methods with dispersion agree on the sign, and span 0.06 eV, or 9% of r²SCAN+rVV10's value. RPBE, without dispersion, has the same sign as r²SCAN+rVV10.", "zero_point_term_to_add_eV": {"r²SCAN+rVV10": 0.08}}, {"quantity": "reaction energy", "definition": "The energy of the path's end less that of the reactants apart. It's negative where the step releases energy. The product is the minimum in which this path ends, and may not be the lowest.", "eV": {"r²SCAN+rVV10": 0.42, "CCSD(T) on a cluster": 0.61, "HSE06-D3(BJ)": 0.57, "rev-vdW-DF2": 0.58, "RPBE": 1.2, "ωB97M-V on a cluster": 0.58}, "agreement": "The slab's 3 methods with dispersion agree on the sign, and span 0.16 eV, or 38% of r²SCAN+rVV10's value. RPBE, without dispersion, has the same sign as r²SCAN+rVV10.", "zero_point_term_to_add_eV": {"r²SCAN+rVV10": 0.13}}, {"quantity": "reaction energy to the lowest product found", "definition": "The same equation's energy, to the lowest product of a separate search over sites and conformers, which a learned potential proposed and DFT relaxed. No path to that product was calculated. This case's series take this value. Its route or site: directly. In it O57 is bonded to H116 and Si53; Si81 is bonded to F115, O85, O78 and C111; F115 is bonded to Si81; H116 is bonded to O57.", "eV": {"r²SCAN+rVV10": -0.47, "HSE06-D3(BJ)": -0.32, "rev-vdW-DF2": -0.37, "RPBE": -0.05}, "agreement": "The slab's 3 methods with dispersion agree on the sign, and span 0.15 eV, or 32% of r²SCAN+rVV10's value. RPBE, without dispersion, has the same sign as r²SCAN+rVV10."}], "rate_constants": {"about": "log₁₀ of rates in s⁻¹ over one saddle at one site, by harmonic transition-state theory. Each takes its method's energies, and r²SCAN+rVV10's quantum vibrations of the atoms that the zero-point terms cover, with those under 50 cm⁻¹ raised to that. The spread is that of the methods with dispersion. It isn't the whole error, since tunnelling, other paths, anharmonic motion and the other atoms' entropy are left out. None is given where a barrier is too low for the theory, or from a molecule that the method binds by under 3kT. They haven't been checked against measurements, and aren't rates of growth or etching.", "tables": [{"of": "From the gas over the saddle. It's for a free site and an ideal gas at 1 Torr, and holds while adsorbed molecules mostly desorb again. None is given where they would mostly fill the site.", "rates": [{"celsius": 25, "log10_per_second": {"r²SCAN+rVV10": -13.6, "CCSD(T) on a cluster": -17.5, "HSE06-D3(BJ)": -15.7, "rev-vdW-DF2": -13.4, "RPBE": -20.6, "ωB97M-V on a cluster": -15.4}, "spread_in_decades": 4.1}, {"celsius": 250, "log10_per_second": {"r²SCAN+rVV10": -6.8, "CCSD(T) on a cluster": -9.0, "HSE06-D3(BJ)": -8.0, "rev-vdW-DF2": -6.7, "RPBE": -10.8, "ωB97M-V on a cluster": -7.8}, "spread_in_decades": 2.3}, {"celsius": 600, "log10_per_second": {"r²SCAN+rVV10": -3.1, "CCSD(T) on a cluster": -4.4, "HSE06-D3(BJ)": -3.8, "rev-vdW-DF2": -3.0, "RPBE": -5.5, "ωB97M-V on a cluster": -3.7}, "spread_in_decades": 1.4}]}, {"of": "From the adsorbed complex over the saddle. The molecule can desorb instead, so this doesn't rank gases by how readily they react.", "rates": [{"celsius": 25, "log10_per_second": {"r²SCAN+rVV10": -13.5, "CCSD(T) on a cluster": -16.3, "HSE06-D3(BJ)": -14.7, "rev-vdW-DF2": -12.3, "RPBE": -15.1, "ωB97M-V on a cluster": -14.4}, "spread_in_decades": 4.0}, {"celsius": 250, "log10_per_second": {"r²SCAN+rVV10": -2.5, "CCSD(T) on a cluster": -4.1, "HSE06-D3(BJ)": -3.1, "rev-vdW-DF2": -1.8, "RPBE": -3.4, "ωB97M-V on a cluster": -3.0}, "spread_in_decades": 2.3}, {"celsius": 600, "log10_per_second": {"r²SCAN+rVV10": 3.4, "CCSD(T) on a cluster": 2.5, "HSE06-D3(BJ)": 3.0, "rev-vdW-DF2": 3.8, "RPBE": 2.9, "ωB97M-V on a cluster": 3.1}, "spread_in_decades": 1.3}]}, {"of": "Backwards from the path's end over the saddle.", "rates": [{"celsius": 25, "log10_per_second": {"r²SCAN+rVV10": 5.8, "CCSD(T) on a cluster": 5.0, "HSE06-D3(BJ)": 6.2, "rev-vdW-DF2": 8.6, "RPBE": 11.8, "ωB97M-V on a cluster": 6.5}, "spread_in_decades": 3.6}, {"celsius": 250, "log10_per_second": {"r²SCAN+rVV10": 8.9, "CCSD(T) on a cluster": 8.4, "HSE06-D3(BJ)": 9.1, "rev-vdW-DF2": 10.5, "RPBE": null, "ωB97M-V on a cluster": 9.3}, "spread_in_decades": 2.1}, {"celsius": 600, "log10_per_second": {"r²SCAN+rVV10": 10.5, "CCSD(T) on a cluster": 10.3, "HSE06-D3(BJ)": 10.7, "rev-vdW-DF2": 11.5, "RPBE": null, "ωB97M-V on a cluster": 10.8}, "spread_in_decades": 1.2}]}]}, "notes": ["Where two minima follow each other on the path, the saddle between them wasn't located. They can differ in conformation or in bonding.", "Si81–O85 parted between intermediate 1 and the path's end, along a rough scan that rose by 0.01 eV at most and stayed below the highest saddle."], "states": {"about": "All of these are r²SCAN+rVV10's, unless a key names another method. An atom's number is its place in the cell, and a bonded neighbour is any atom within about 1.3 times the sum of the covalent radii, which at a saddle can be a mere contact. Energies count from the surface before the step, with any arriving gas far away. An imaginary wavenumber is from DFT's curvature along a direction that the optimiser's model gave, so its size is roughly a lower limit. Stiff vibrations are the harmonic ones above 1300 cm⁻¹, of the atoms around the reacting bonds alone. A slab's gap and edges are those of the whole thin slab at its k-points, surface states and underside included, so they aren't the material's own. Where a molecule has no bound empty level, its LUMO is a state of its box. The dipole is the whole cell's, and is positive where its positive end is on top. Bader's charges are from VASP's smooth valence density, in basins that critic2 found, and in tests lay up to 0.23 e from those of our DFT code (about 6% of Si's, and 10% of H's). ", "in_order": [{"state": "the surface before the step", "is": "a minimum", "lengths_Å": {"Si81–O85": 1.63}, "stiff_vibrations_per_cm": [1433, 1441, 3029, 3111, 3119], "bonded_neighbours_Å": {"Si81": "O85 1.63, O78 1.63, O57 1.64, C111 1.83", "O85": "Si61 1.61, Si81 1.63"}, "bader_charges_e": {"Si81": 3.14, "O85": -1.62}, "gap_eV": {"r²SCAN+rVV10": 6.63, "HSE06-D3(BJ)": 7.56}, "band_edges_from_the_vacuum_eV": {"r²SCAN+rVV10": {"highest_filled": -7.98, "lowest_empty": -1.35}, "HSE06-D3(BJ)": {"highest_filled": -8.83, "lowest_empty": -1.27}}, "dipole_e_Å": 0.15, "angles_deg": {"Si81–O85–Si61": 143}}, {"state": "the arriving gas", "is": "a molecule of HF", "lengths_Å": {"F115–H116": 0.92}, "stiff_vibrations_per_cm": [4055], "bonded_neighbours_Å": {"F115": "H116 0.92", "H116": "F115 0.92"}, "bader_charges_e": {"F115": -0.77, "H116": 0.77}, "homo_lumo_gap_eV": {"r²SCAN+rVV10": 9.72, "HSE06-D3(BJ)": 10.73}}, {"state": "the adsorbed complex", "is": "a minimum off the path, the lowest that was found with the gas whole, which may lie at another site", "energy_eV": -0.64, "lengths_Å": {"F115–H116": 0.96, "H116–O97": 1.63, "F115–H102": 1.96}, "stiff_vibrations_per_cm": [1442, 1446, 3031, 3104, 3140, 3306], "bonded_neighbours_Å": {"O97": "H101 0.97, Si73 1.65", "H102": "O98 0.97", "F115": "H116 0.96", "H116": "F115 0.96"}, "bader_charges_e": {"O97": -1.47, "H102": 0.7, "F115": -0.81, "H116": 0.77, "sum over the atoms from the gas": -0.04}, "gap_eV": {"r²SCAN+rVV10": 6.69, "HSE06-D3(BJ)": 7.71}, "dipole_e_Å": -0.04}, {"state": "the path's start", "is": "a minimum", "energy_eV": -0.48, "lengths_Å": {"Si81–F115": 3.57, "O85–H116": 1.69, "F115–H116": 0.95, "Si81–O85": 1.66}}, {"state": "the saddle", "is": "a saddle", "energy_eV": 0.93, "lengths_Å": {"Si81–F115": 1.9, "O85–H116": 1.06, "F115–H116": 1.35, "Si81–O85": 1.81}, "angles_deg": {"H116–F115–Si81": 75, "O85–Si81–F115": 72, "F115–H116–O85": 128, "Si81–O85–H116": 86}, "imaginary_wavenumber_per_cm": 335, "stiff_vibrations_per_cm": [1440, 1453, 2422, 3029, 3107, 3145], "bonded_neighbours_Å": {"Si81": "O78 1.63, O57 1.70, O85 1.81, C111 1.84, F115 1.90", "O85": "H116 1.06, Si61 1.66, Si81 1.81", "F115": "Si81 1.90", "H116": "O85 1.06"}, "bader_charges_e": {"Si81": 3.12, "O85": -1.55, "F115": -0.82, "H116": 0.7, "sum over the atoms from the gas": -0.12}, "gap_eV": {"r²SCAN+rVV10": 6.2, "HSE06-D3(BJ)": 7.09}, "dipole_e_Å": 0.03}, {"state": "intermediate 1", "is": "a minimum", "energy_eV": 0.86, "lengths_Å": {"Si81–F115": 1.71, "O85–H116": 0.98, "F115–H116": 1.74, "Si81–O85": 1.95}}, {"state": "the path's end", "is": "a minimum", "energy_eV": 0.42, "lengths_Å": {"Si81–F115": 1.61, "O85–H116": 0.96, "F115–H116": 1.57, "Si81–O85": 3.53}, "stiff_vibrations_per_cm": [1430, 1450, 3044, 3126, 3194, 3712], "bonded_neighbours_Å": {"Si81": "F115 1.61, O57 1.62, O78 1.63, C111 1.84", "O85": "H116 0.96, Si61 1.60", "F115": "Si81 1.61", "H116": "O85 0.96"}, "bader_charges_e": {"Si81": 3.11, "O85": -1.51, "F115": -0.85, "H116": 0.71, "sum over the atoms from the gas": -0.13}, "gap_eV": {"r²SCAN+rVV10": 6.42, "HSE06-D3(BJ)": 7.43}, "dipole_e_Å": 0.18}]}, "structures": {"about": "Positions in Å of the reacting groups and the atoms that hold them, with the vacuum along +z. The minima and saddles are r²SCAN+rVV10's. The slab is periodic in its plane, so two bonded atoms may be printed a cell apart.", "the path's start": "O57 5.34 11.19 11.66; Si61 7.40 14.08 11.85; O78 3.74 13.11 12.42; Si81 5.09 12.29 12.83; O85 6.32 13.39 12.87; C111 4.94 11.55 14.50; F115 5.98 15.09 14.86; H116 6.12 14.45 14.17", "the saddle": "O57 5.40 11.37 11.70; Si61 7.48 14.10 11.82; O78 3.67 13.09 12.44; Si81 4.97 12.31 13.05; O85 6.44 13.35 12.89; C111 4.79 11.02 14.35; F115 4.95 13.60 14.45; H116 6.08 13.86 13.74", "the path's end": "O57 4.98 10.68 11.74; Si61 7.55 14.43 11.79; O78 3.60 12.72 12.50; Si81 4.48 11.47 13.07; O85 6.57 14.32 13.05; C111 3.76 10.57 14.50; F115 5.81 12.04 13.78; H116 6.36 13.47 13.46"}, "run_times": ["relaxations with the learned potential PET-MAD and D3(BJ) (114 atoms): 119 s on 8 vCPUs (AMD EPYC).", "search for the lowest product with the learned potential PET-MAD and D3(BJ) (116 atoms): 455 s on 16 vCPUs (AMD EPYC).", "search for the step's paths with the learned potential PET-MAD and D3(BJ) (116 atoms): 3,559 s on 16 vCPUs (AMD EPYC).", "starts for a second search with the learned potential PET-MAD and D3(BJ) (116 atoms): 467 s on 8 vCPUs (AMD EPYC).", "searches for saddles and their ends with a learned potential, and not DFT (116 atoms): 43 s on one shared H100.", "single points on a second search's paths with the learned potential PET-MAD and D3(BJ) (116 atoms): 101 s on 4 vCPUs (AMD EPYC).", "first guesses at the step's saddles with the learned potential PET-MAD and D3(BJ) (116 atoms): 648 s on 16 vCPUs (AMD EPYC).", "relaxations with a learned potential, and not DFT (116 atoms): 61 s on one shared H100.", "checks of the proposed structures with the learned potential PET-MAD and D3(BJ) (116 atoms): 25 s on 8 vCPUs (AMD EPYC).", "single points of a molecule or a capped cluster in HSE06-D3(BJ), ωB97M-V, r²SCAN+rVV10, in a triple-zeta basis, in PySCF, 5 runs (2 to 16 atoms): 10 to 143 s each on 8 vCPUs (AMD EPYC, Intel Xeon).", "CCSD(T) of a molecule or a capped cluster in a triple-zeta basis, with MP2 in a quadruple-zeta one, in PySCF, 2 runs (2 to 14 atoms): 10 to 172 s each on 8 vCPUs (AMD EPYC).", "CCSD(T) of a molecule or a capped cluster in a triple-zeta basis, with MP2 in a quadruple-zeta one, in PySCF, 3 runs (16 atoms): 226 to 264 s each on 16 vCPUs (AMD EPYC, Intel Xeon)."]}